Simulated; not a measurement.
{"formula": "ZrTa3Ru4", "space_group": "Pmmm", "property": "optical response and colour of a metal", "method": {"name": "r²SCAN", "program": "dft", "known_error": "In our tests on 21 metals, its reflectance near 633 nm missed the measured one by 4 percentage points in the median, but by 19 to 28 in copper, TiN and AuAl₂, and in an earlier test by 38 in VN."}, "notes": ["The spectrum is that of independent particles, without local fields or spin–orbit coupling. The free electrons' damping isn't calculated, but taken as 0.1 eV. The transitions between bands are smeared by 0.1 eV, and their lifetimes, which would smooth peaks and dips, are left out.", "A reflectance is a flat surface's at normal incidence, and the colour is that of its mirror reflection in daylight. They and ε are means over polarisations. The film is free-standing and has that mean ε, and the sunlight is AM1.5G. The sphere is far smaller than the wavelength, and a value for a range is a mean over photon energy. The dip is the lowest clear local minimum from 390 to 750 nm, and its place is only rough.", "These are the figures of the magnetic order that is given, and can change much with that order. The plasma energy and colour can be far off if the moments are false.", "The lowest plasmon is taken as the first energy at which ε₁ rises through zero with an ε₂ under 2, or under 5 if that zero is sharp. The strongest peak of energy loss can lie far higher. Over 8 eV ε₁ often grazes zero, so the plasmon can be many eV wide, and another zero could have counted. Its energy hasn't been tested against measurement.", "The remaining notes are on the crystal's structure and ground state.", "The magnetic orders were compared without spin–orbit coupling, which is strong on Ru, and can change which is lowest."], "caution": "The crystal's structure or ground state is in some doubt; see the notes after the results.", "values": {"unscreened_plasma_energy_of_free_electrons_eV": 4.53, "least_unscreened_plasma_energy_over_polarisations_eV": 3.87, "polarisation_of_plasmon_and_onset": "along a", "lowest_plasmon_eV": 15.68, "interband_onset_eV": null, "reflectance_percent": {"450 nm": 54, "550 nm": 49, "633 nm": 46, "650 nm": 46}, "permittivity_at_633_nm": {"ε1": 10, "ε2": 17}, "dip_in_reflectance": {"wavelength_nm": 660, "reflectance_percent": 46}, "interband_ε2": {"0.5 eV": 110, "0.75 eV": 50, "1 eV": 29, "1.25 eV": 22, "1.5 eV": 17, "2 eV": 18, "3 eV": 28, "5 eV": 14}, "colour_CIELAB": {"L*": 75, "a*": -1, "b*": -5, "C*": 5}, "sunlight_absorbed_by_an_opaque_piece_percent": 42, "daylight_through_a_10_nm_film_percent": 21, "width_of_hyperbolic_range_eV": 0.0, "absorption_of_a_small_sphere_in_water_um2_per_um3": {"400 to 700 nm": 8.3, "700 to 1350 nm": 6.3}, "mean_interband_ε2_from_800_to_2500_nm": 39}, "structure": {"cell": {"a": 3.115, "b": 4.541, "c": 9.13}, "sites": [["Zr", "1a", 0, 0, 0], ["Ta", "1c", 0, 0, 0.5], ["Ta", "2r", 0, 0.5, 0.2485], ["Ru", "1f", 0.5, 0.5, 0], ["Ru", "1h", 0.5, 0.5, 0.5], ["Ru", "2s", 0.5, 0, 0.2657]], "relaxed_in": "r²SCAN", "starting_structure": "a calculated one from the Alexandria database"}, "ground_state": {"method": "r²SCAN", "program": "dft", "energy_above_hull_meV_per_atom": 76, "magnetic_order": "ferromagnetic", "kind_of_order_is_decided_in_this_method": false}, "notes_on_the_results": {"notes": ["The free electrons' plasma energy is 4.53 eV (5.0 along a, 4.6 along b and 3.9 along c). The plasmon is given for light polarised along a, where the crystal conducts best. That polarisation's ε₁ first rises through zero at 1.41 eV, but with an ε₂ of 19 that is too damped to count as a plasmon. The lowest zero that is sharp, or has little loss, is the plasmon at 15.68 eV.", "Up to 8 eV, the mean ε₂ of the transitions between bands has a local peak of 28 at 3.0 eV. For light polarised along a, the ε₂ of the transitions between bands is already over 1 at 0.3 eV, the lowest energy that is looked at, so no onset is given. A clear window, in which it stays under 1 just above the plasmon, is looked for only where the plasmon lies under 5 eV.", "At 633 nm, depending on the polarisation, it reflects 50% along a, 44% along b and 45% along c, a contrast of 6 points.", "Between 0.5 and 5 eV, a small sphere of it in water absorbs with its most prominent peak at 1.57 eV, where its cross-section for each volume is 8.9 μm² per μm³ and ε is 1.2 + 15i for the polarisation that absorbs most. By 5 eV that cross-section has risen further, to 38. The sphere's plasmon needs ε₁ near −3.5 and a small ε₂.", "From 3.50 eV to 3.71 eV, ε₁ is negative for one polarisation and positive for another, and that is the widest of several such stretches. But to count as hyperbolic it has to be larger in size than ε₂ in both, and no such range is 0.05 eV wide. Within that stretch it comes nearest at 3.63 eV, where ε is −1.2 + 22i along a, 1.2 + 23i along b and −0.68 + 22i along c.", "The remaining notes are on the crystal's structure and ground state.", "The magnetic order is undecided, since the lowest states are too close to rank with confidence. DFT often gives a metal weak moments that the real one lacks, so this one's may not be real."]}, "run_times": {"this_property": ["r²SCAN single point with independent-particle optics (8 atoms, 672 k-points, 336-point k-mesh for the optics, 141 bands, k·p interpolation between the k-points, spin-polarised): 47 s on 16 vCPUs (AMD EPYC)."]}}